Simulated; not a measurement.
{"formula": "Y2CoCrO6", "space_group": "P2_1/c", "property": "relaxed structure and formation energy", "method": {"name": "r²SCAN+U (U = 2.3 eV on Co and 1 eV on Cr)", "program": "dft", "known_error": "On oxides and halides with a U in our tests, it missed measured formation enthalpies by 0.03 eV per atom and volumes by 1% on average. Its competing phases and elements may have used one too. Put on one zero, their energies agreed within 0.13 meV per atom in nine of ten, but about one magnetic run in fifty ended in another state."}, "notes": ["A learned potential took the relaxation's first steps, and DFT finished it. No distortion of lower symmetry was looked for, except any that an order of spins or orbitals brings, so the crystal may be unstable against one.", "The hull is built from a list of measured and predicted phases of these elements, in the same method. Most of those were relaxed by a learned potential and then loosely by DFT, which in a few left the potential's cell as it was.", "The energies of the metals with a U, and of O₂, F₂ and Cl₂, each have a shift that is fitted to measured formation enthalpies.", "A label such as O1 counts that element's sites, in the structure's order.", "The formation energy is relative to hcp Y (ferromagnetic in r²SCAN, unlike the real metal; the moments lower that metal by about 40 meV per Y atom), Co's fitted energy, Cr's fitted energy and O₂'s fitted energy.", "Our list of phases has no other structure of this formula, so none was compared.", "In our tests on oxides, the gap in r²SCAN with a U missed measured ones by 0.5 eV on average, and was about as often too wide as too narrow.", "r²SCAN+U can choose the wrong magnetic order, or give one to a crystal that really has none."], "values": {"formation_energy_eV_per_atom": -2.914, "energy_above_hull_meV_per_atom": 6, "band_gap_eV": 1.87, "gap_is_direct": false, "least_direct_gap_eV": 1.91, "density_g_per_cm3": 6.0, "volume_Å3_per_atom": 10.64, "magnetic_order": "ferromagnetic", "kind_of_order_is_decided_in_this_method": true, "net_moment_μB_per_formula_unit": 3.0, "dimensions_of_bonding": 3, "is_polar": false, "nearest_neighbours_Å": {"Co–O": 1.92, "Cr–O": 1.97, "Y–O": 2.23}, "neighbours": {"Y": "8 O at 2.23 to 2.62 Å [1 more O at 3.08 Å]", "Co": "6 O (2 at 1.92, 2 at 1.94 and 2 at 1.96 Å) [CoO₆ octahedron]", "Cr": "6 O (2 at 1.97, 2 at 1.98 and 2 at 1.99 Å) [CrO₆ octahedron]", "O1": "1 Co at 1.96 Å, 1 Cr at 1.98 Å (Co–O–Cr 147°) and 3 Y (1 at 2.28, 1 at 2.46 and 1 at 2.60 Å)", "O2": "1 Co at 1.94 Å, 1 Cr at 1.99 Å (Co–O–Cr 147°) and 3 Y (1 at 2.27, 1 at 2.46 and 1 at 2.62 Å)", "O3": "1 Co at 1.92 Å, 1 Cr at 1.97 Å (Co–O–Cr 147°) and 2 Y at 2.23 and 2.28 Å"}, "shortest_distances_of_other_pairs_Å": {"Y–Co": 3.01, "Y–Cr": 3.02, "Y–Y": 3.65, "Co–Cr": 3.73}, "lowest_mixture_of_other_formulas": [{"formula": "YCrO3", "space_group": "Pnma", "share_of_atoms": 0.389, "formation_energy_eV_per_atom": -3.226, "structure_is_from": "the Materials Project"}, {"formula": "Co3O4", "space_group": "Fd-3m", "share_of_atoms": 0.233, "formation_energy_eV_per_atom": -1.309, "structure_is_from": "the Materials Project"}, {"formula": "Y5Cr2O12", "space_group": "C2", "share_of_atoms": 0.211, "formation_energy_eV_per_atom": -3.315, "structure_is_by_analogy": true}, {"formula": "Y2O3", "space_group": "Ia-3", "share_of_atoms": 0.167, "formation_energy_eV_per_atom": -3.96, "structure_is_from": "the Materials Project"}], "energy_above_that_mixture_meV_per_atom": 6}, "structure": {"cell": {"a": 5.2, "b": 5.484, "c": 9.079, "beta": 124.72}, "sites": [["Y", "4e", 0.2317, 0.0681, 0.7497], ["Co", "2a", 0, 0, 0], ["Cr", "2d", 0.5, 0, 0.5], ["O", "4e", 0.1398, 0.2013, 0.4478], ["O", "4e", 0.2509, 0.6965, 0.4485], ["O", "4e", 0.3482, 0.0315, 0.2466]], "relaxed_in": "r²SCAN+U (U = 2.3 eV on Co and 1 eV on Cr)", "before_relaxation": {"source": "a guess, made by putting other elements into another crystal's structure, and relaxing or resizing it with learned potentials", "space_group": "P2_1/c", "cell": {"a": 5.183, "b": 5.477, "c": 9.06, "beta": 124.71}, "sites": [["Y", "4e", 0.2311, 0.0683, 0.7496], ["Co", "2a", 0, 0, 0], ["Cr", "2d", 0.5, 0, 0.5], ["O", "4e", 0.1401, 0.201, 0.4485], ["O", "4e", 0.2515, 0.698, 0.4478], ["O", "4e", 0.3489, 0.0318, 0.2475]]}}, "notes_on_the_results": {"notes": ["Through its 8 O, Y shares faces with 1 Co and 1 Cr, edges with 4 Y, 2 Co and 2 Cr, and corners with 6 Y, 1 Co and 1 Cr. Through its 6 O, Co shares faces with 2 Y, edges with 4 Y, and corners with 2 Y and 6 Cr. Through its 6 O, Cr shares faces with 2 Y, edges with 4 Y, and corners with 2 Y and 6 Co.", "The relaxed crystal is itself among the listed phases, one built by analogy with a form of Y₂FeCrO₆.", "Occupations of the d shells' natural orbitals, out of 1 for each spin, with U = 2.3 eV on Co and 1 eV on Cr: Co, majority 0.99 × 3, 0.35, 0.33 and minority 1.00, 0.99 × 2, 0.30, 0.28; Cr, majority 0.98, 0.97 × 2, 0.32, 0.31 and minority 0.24, 0.23, 0.11, 0.10 × 2.", "The band gap is indirect, from the zone-boundary point k = (0.5, 0.5, −0.5) to Γ. Both edges of the gap belong to the majority spin. The least direct gap within one spin lies at Γ. Here k is in the reciprocal axes of the conventional cell."]}, "run_times": {"relaxation_and_ground_state": ["The learned potential PET-OMat, first guess at the structure, which DFT may not use (20 atoms): 12 s on 4 vCPUs (AMD EPYC).", "r²SCAN+U single point, 9 runs (20 atoms): from 15 s (36 k-points, light settings) to 44 s (36 k-points, spin-polarised) on 4 vCPUs (AMD EPYC), summing to 3.4 min.", "r²SCAN+U single point, 19 runs (spin-polarised): from 11 s (20 atoms, 72 k-points, light settings) to 3.8 min (80 atoms, 8 k-points, light settings) on 16 vCPUs (AMD EPYC), summing to 20 min.", "r²SCAN+U search for the lowest filling of the orbitals, 2 runs (20 atoms, 12 k-points, spin-polarised, light settings): 5.5 to 7.4 min each on 4 vCPUs (AMD EPYC).", "r²SCAN+U relaxation, 4 runs (spin-polarised): from 25 s (20 atoms, 48 k-points, 5 steps) to 3.2 min (40 atoms, 24 k-points, 8 steps) on 16 vCPUs (AMD EPYC), summing to 4.8 min.", "r²SCAN+U single point, with its SCF unconverged (40 atoms, 96 k-points, spin-polarised): 6.6 min on 16 vCPUs (AMD EPYC).", "r²SCAN+U single point (40 atoms, 96 k-points, spin-polarised): 17 min on 32 vCPUs (AMD EPYC).", "r²SCAN+U single point with band energies, 2 runs (20 atoms, 200 k-points, spin-polarised): 23 s (bands at 36 k-points) and 42 s (bands at 103 k-points) on 16 vCPUs (AMD EPYC).", "Together these used 19 vCPU-hours."]}}